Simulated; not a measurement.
{"material": "amorphous Si₀.₇Y₀.₃O₁.₈₅ on 4H-SiC", "family": "amorphous insulators on GaN and silicon carbide", "design": {"channel": "4H-SiC", "host": "Si", "guest": "Y", "share": 0.3, "nitrogen": 0}, "what": "one cell of amorphous Si₀.₇Y₀.₃O₁.₈₅", "formula": "Y12O74Si28", "method": "Quenched from the melt with the learned potential PET-MAD, which also gave the vibrations, and relaxed with its cell in r²SCAN (our DFT code). The gap with vibrations is from one snapshot, so its difference from the gap at rest is noisy. A gap is at Γ. It passes over one filled level for every 20 anions, and up to as many empty ones that are spread over fewer than ten atoms. The optical permittivity is from r²SCAN in VASP.", "check_against_measurements": {"summary": "Barriers for holes were compared with 18 photoemission values from three groups, mostly of simple oxides on GaN. A change of insulator within one group's values was 0.63 eV off, against 1.03 eV for predicting no change, but among the metal oxides alone it was hardly better than predicting no change. Barriers for electrons failed the same check (1.6 eV off, no better than no change), and oxynitrides, the interface's own dipole and the other properties are unchecked.", "properties": {"barrier for holes": {"bar": "missed, with an error in a change of 0.63 eV, where 0.5 was allowed and predicting no change gives 1.03", "least_change_taken_as_resolved": "0.65 eV"}}, "failed": {"barrier for electrons": "an error in a change of 1.63 eV, against a bar of 0.50 and 1.60 for predicting no change"}}, "known_limit": "Against 12 measured cases on GaN and SiC, ten of this method's conduction edges were within about 0.8 eV, as often high as low. MgO's was about 3 eV too low, and that of an oxide of Al and Ti 1.5 eV too high. So a change in the barrier for electrons between insulators was no better than predicting none.", "caveats": ["By our own rule, a cell is partly crystallised if its cations' strongest Bragg peak is over half a perfect crystal's. Glassy ones have 0.15 to 0.4 of it, and some lie between.", "The hybrid's gaps of these glasses can miss those of real films by about 2 eV either way. Silica's is 9.9 eV against a measured 8.9 (Afanas'ev and Stesmans, 2000), and MgO's barriers on GaN are 2.3 eV for holes and 0.1 for electrons, against a measured 1.2 and 2.8 (Supardan and colleagues, 2019)."], "quench_ps": 13.8, "partly_crystallised": false, "density_g_cm3": 3.098, "optical_permittivity_zz": 2.611, "gap_ev": {"r2scan": 4.844, "hse06": 5.918, "dielectric_dependent_pbe0": 7.939, "dielectric_dependent_pbe0_with_vibrations": 7.62}, "cations": {"Si": {"anions_around": 4.0, "median_bond_angstrom": 1.627}, "Y": {"anions_around": 6.417, "median_bond_angstrom": 2.329}}, "largest_force_left_ev_angstrom": 0.04, "structure_from_learned_potential": {"lattice_angstrom": [[11.756, 0.0, 0.0], [0.0, 11.756, 0.0], [0.0, 0.0, 11.756]], "sites_fractional": [["O", 0.4021, 0.9333, 0.6649], ["O", 0.8092, 0.7408, 0.8061], ["O", 0.035, 0.6758, 0.1589], ["Si", 0.4749, 0.2188, 0.2806], ["O", 0.8054, 0.1989, 0.4949], ["Y", 0.022, 0.1869, 0.5966], ["Si", 0.7149, 0.2014, 0.6012], ["O", 0.0306, 0.8906, 0.1115], ["Y", 0.8437, 0.9491, 0.4278], ["O", 0.1792, 0.7757, 0.9974], ["O", 0.8432, 0.5127, 0.6479], ["O", 0.0496, 0.0393, 0.6992], ["O", 0.8229, 0.9696, 0.0716], ["O", 0.9516, 0.7444, 0.969], ["O", 0.4401, 0.1576, 0.4001], ["Y", 0.8001, 0.59, 0.4952], ["Si", 0.7204, 0.1584, 0.2602], ["Y", 0.5818, 0.8074, 0.5301], ["O", 0.0163, 0.8226, 0.7723], ["Y", 0.7741, 0.4253, 0.1896], ["O", 0.6861, 0.7081, 0.3778], ["Si", 0.0174, 0.7318, 0.4632], ["Si", 0.7745, 0.0399, 0.806], ["Si", 0.6045, 0.6468, 0.2904], ["O", 0.4178, 0.8855, 0.4493], ["O", 0.6125, 0.2462, 0.2795], ["O", 0.2559, 0.9829, 0.0777], ["O", 0.6512, 0.4469, 0.026], ["Si", 0.6905, 0.8023, 0.8322], ["O", 0.4492, 0.1218, 0.1872], ["O", 0.5459, 0.715, 0.173], ["O", 0.5627, 0.361, 0.8351], ["Si", 0.286, 0.2174, 0.712], ["O", 0.9355, 0.1665, 0.029], ["O", 0.4143, 0.3396, 0.2588], ["O", 0.717, 0.0379, 0.3161], ["Y", 0.3401, 0.6369, 0.8541], ["O", 0.8967, 0.7711, 0.5137], ["Si", 0.8675, 0.2982, 0.4083], ["O", 0.215, 0.5764, 0.7189], ["O", 0.9963, 0.2907, 0.4416], ["Si", 0.3298, 0.8824, 0.556], ["O", 0.5948, 0.7573, 0.7408], ["O", 0.31, 0.8908, 0.8639], ["O", 0.9162, 0.3815, 0.0968], ["Y", 0.4753, 0.4415, 0.1104], ["Si", 0.4039, 0.6862, 0.2319], ["Si", 0.8148, 0.1032, 0.032], ["Si", 0.5343, 0.7954, 0.0426], ["O", 0.8285, 0.244, 0.2825], ["O", 0.2842, 0.5481, 0.4991], ["O", 0.475, 0.6657, 0.3551], ["Y", 0.3684, 0.964, 0.2566], ["O", 0.8101, 0.4238, 0.3964], ["Si", 0.0097, 0.2989, 0.0432], ["Si", 0.2186, 0.9104, 0.9668], ["O", 0.7167, 0.1564, 0.1181], ["O", 0.2962, 0.7535, 0.5959], ["O", 0.0818, 0.8361, 0.3989], ["O", 0.345, 0.3052, 0.8001], ["O", 0.219, 0.9582, 0.529], ["O", 0.168, 0.2753, 0.6764], ["O", 0.3264, 0.7921, 0.2239], ["O", 0.449, 0.5924, 0.7217], ["Si", 0.0535, 0.7641, 0.0554], ["Si", 0.125, 0.9666, 0.4276], ["O", 0.6473, 0.5623, 0.8217], ["O", 0.7167, 0.3294, 0.6479], ["O", 0.9941, 0.5952, 0.8109], ["O", 0.6907, 0.9346, 0.7968], ["O", 0.6008, 0.5136, 0.2596], ["Y", 0.4112, 0.4793, 0.3972], ["O", 0.8701, 0.812, 0.2435], ["Si", 0.9078, 0.9234, 0.17], ["O", 0.0625, 0.3441, 0.9262], ["Y", 0.1035, 0.0791, 0.1574], ["O", 0.0156, 0.0361, 0.4696], ["O", 0.1074, 0.9738, 0.9129], ["Y", 0.0777, 0.4355, 0.7745], ["O", 0.0974, 0.662, 0.5481], ["O", 0.7307, 0.1118, 0.9194], ["O", 0.4773, 0.0418, 0.8569], ["O", 0.1072, 0.2518, 0.1279], ["O", 0.8164, 0.6007, 0.2042], ["Si", 0.4727, 0.2224, 0.5218], ["O", 0.3914, 0.4733, 0.9399], ["O", 0.4887, 0.354, 0.4966], ["Si", 0.4359, 0.3503, 0.8893], ["O", 0.8968, 0.998, 0.8485], ["Si", 0.0229, 0.9588, 0.8013], ["O", 0.1933, 0.0158, 0.3158], ["O", 0.7048, 0.9211, 0.5315], ["O", 0.3635, 0.5614, 0.2018], ["O", 0.4364, 0.7208, 0.9875], ["O", 0.6488, 0.7903, 0.9645], ["Si", 0.9209, 0.6771, 0.2386], ["Si", 0.823, 0.3945, 0.7104], ["Si", 0.5811, 0.6179, 0.7139], ["Si", 0.664, 0.4414, 0.8878], ["O", 0.2777, 0.0928, 0.7712], ["Si", 0.227, 0.6301, 0.5912], ["O", 0.3677, 0.1958, 0.6038], ["O", 0.9401, 0.3228, 0.7017], ["O", 0.9441, 0.0246, 0.2516], ["O", 0.7873, 0.3972, 0.8458], ["O", 0.6298, 0.6175, 0.5843], ["O", 0.7753, 0.117, 0.6937], ["Y", 0.5355, 0.0984, 0.0156], ["Si", 0.3719, 0.993, 0.7878], ["O", 0.4563, 0.275, 0.0045], ["O", 0.5882, 0.1626, 0.5701], ["Si", 0.9444, 0.7178, 0.8318], ["O", 0.9681, 0.6412, 0.365], ["O", 0.5098, 0.9208, 0.0915]]}, "structure_after_r2scan": {"lattice_angstrom": [[11.953, 0.11, 0.053], [0.11, 11.623, 0.225], [0.053, 0.225, 11.725]], "sites_fractional": [["O", 0.4004, 0.931, 0.6625], ["O", 0.8112, 0.7409, 0.82], ["O", 0.0448, 0.6754, 0.1699], ["Si", 0.4791, 0.2124, 0.28], ["O", 0.8033, 0.1935, 0.49], ["Y", 0.0336, 0.1915, 0.5925], ["Si", 0.7171, 0.2013, 0.5994], ["O", 0.0288, 0.8914, 0.1082], ["Y", 0.8462, 0.9637, 0.4349], ["O", 0.1811, 0.7741, 0.0012], ["O", 0.848, 0.513, 0.6455], ["O", 0.0508, 0.0385, 0.6958], ["O", 0.8235, 0.9743, 0.0748], ["O", 0.9591, 0.7354, 0.9763], ["O", 0.4483, 0.1554, 0.4047], ["Y", 0.7966, 0.5918, 0.4917], ["Si", 0.7219, 0.1636, 0.2562], ["Y", 0.5836, 0.8157, 0.5321], ["O", 0.0153, 0.8216, 0.777], ["Y", 0.774, 0.4314, 0.1837], ["O", 0.6697, 0.7044, 0.3762], ["Si", 0.0147, 0.7356, 0.47], ["Si", 0.7786, 0.0408, 0.8105], ["Si", 0.5901, 0.6396, 0.2948], ["O", 0.4176, 0.8833, 0.4466], ["O", 0.6119, 0.2476, 0.276], ["O", 0.2544, 0.9826, 0.0732], ["O", 0.6517, 0.4367, 0.0231], ["Si", 0.6922, 0.801, 0.8425], ["O", 0.4595, 0.1133, 0.1899], ["O", 0.5325, 0.7159, 0.1784], ["O", 0.5638, 0.3591, 0.8312], ["Si", 0.2906, 0.2207, 0.7112], ["O", 0.9367, 0.1697, 0.0256], ["O", 0.4105, 0.3309, 0.2535], ["O", 0.7225, 0.0395, 0.312], ["Y", 0.3389, 0.6401, 0.8544], ["O", 0.8934, 0.7785, 0.5121], ["Si", 0.8624, 0.3, 0.4065], ["O", 0.2168, 0.5764, 0.7251], ["O", 0.9895, 0.2962, 0.4389], ["Si", 0.3298, 0.8827, 0.5536], ["O", 0.6011, 0.7643, 0.7478], ["O", 0.3111, 0.8868, 0.8637], ["O", 0.9125, 0.3869, 0.086], ["Y", 0.4775, 0.4377, 0.1081], ["Si", 0.3949, 0.6794, 0.2296], ["Si", 0.8167, 0.1101, 0.0313], ["Si", 0.5283, 0.79, 0.044], ["O", 0.8263, 0.2496, 0.2802], ["O", 0.2683, 0.5469, 0.5028], ["O", 0.4607, 0.6458, 0.355], ["Y", 0.3639, 0.9586, 0.2494], ["O", 0.8016, 0.4253, 0.3977], ["Si", 0.0066, 0.3027, 0.0386], ["Si", 0.2192, 0.9091, 0.9655], ["O", 0.7206, 0.1665, 0.1146], ["O", 0.2913, 0.754, 0.5952], ["O", 0.0835, 0.8379, 0.4037], ["O", 0.349, 0.3053, 0.7985], ["O", 0.2216, 0.963, 0.525], ["O", 0.1744, 0.2802, 0.6717], ["O", 0.3164, 0.7865, 0.2271], ["O", 0.4535, 0.6073, 0.7249], ["Si", 0.0575, 0.7625, 0.0606], ["Si", 0.1266, 0.969, 0.4256], ["O", 0.6495, 0.5612, 0.824], ["O", 0.7243, 0.3304, 0.6408], ["O", 0.9908, 0.5927, 0.8121], ["O", 0.6944, 0.9372, 0.8139], ["O", 0.6024, 0.5129, 0.2475], ["Y", 0.3784, 0.4678, 0.3904], ["O", 0.8756, 0.8099, 0.2467], ["Si", 0.9095, 0.9243, 0.172], ["O", 0.0635, 0.3445, 0.9206], ["Y", 0.1022, 0.0791, 0.1518], ["O", 0.021, 0.0438, 0.4667], ["O", 0.1096, 0.9731, 0.909], ["Y", 0.0764, 0.4385, 0.7677], ["O", 0.091, 0.6674, 0.5625], ["O", 0.7357, 0.1191, 0.9178], ["O", 0.4765, 0.0376, 0.8534], ["O", 0.1011, 0.2552, 0.127], ["O", 0.8311, 0.5973, 0.2131], ["Si", 0.4762, 0.2257, 0.5208], ["O", 0.3954, 0.4721, 0.9364], ["O", 0.4837, 0.3594, 0.4883], ["Si", 0.4383, 0.3488, 0.8862], ["O", 0.9005, 0.9991, 0.8506], ["Si", 0.0237, 0.9584, 0.8017], ["O", 0.193, 0.0162, 0.31], ["O", 0.7047, 0.9276, 0.5327], ["O", 0.3583, 0.5551, 0.1955], ["O", 0.4349, 0.7144, 0.9903], ["O", 0.6458, 0.7809, 0.9736], ["Si", 0.93, 0.6755, 0.2467], ["Si", 0.8268, 0.3907, 0.7069], ["Si", 0.5845, 0.6259, 0.719], ["Si", 0.6648, 0.4341, 0.8849], ["O", 0.279, 0.0928, 0.7704], ["Si", 0.2211, 0.633, 0.5956], ["O", 0.3726, 0.1986, 0.6041], ["O", 0.9435, 0.3182, 0.7], ["O", 0.9469, 0.0246, 0.2508], ["O", 0.7853, 0.3873, 0.841], ["O", 0.6361, 0.6275, 0.591], ["O", 0.776, 0.1132, 0.6923], ["Y", 0.5379, 0.094, 0.0107], ["Si", 0.3731, 0.9906, 0.7857], ["O", 0.4583, 0.2695, 0.0025], ["O", 0.5906, 0.1693, 0.574], ["Si", 0.945, 0.7161, 0.8394], ["O", 0.9729, 0.6406, 0.3764], ["O", 0.501, 0.9174, 0.0864]]}, "run_times": ["r²SCAN and HSE06 on the channel's crystal in our DFT code (8 atoms): 8 s on 16 vCPUs (Intel Xeon).", "melt, quench and vibrations of the glass with PET-MAD, 6 runs (114 atoms): 1,018 to 1,078 s each on 4 vCPUs (Intel Xeon).", "r²SCAN relaxation of the glass in our DFT code, 6 runs (114 atoms): 362 to 572 s each on 16 vCPUs (AMD EPYC, Intel Xeon).", "levels of the glass in our DFT code, once with HSE06 and twice with dielectric-dependent PBE0, 6 runs (114 atoms): 192 to 746 s each on 16 vCPUs (AMD EPYC, Intel Xeon).", "melt and quench of the insulator on the channel with PET-MAD, 10 runs (277 atoms): 970 to 1,846 s each on 16 vCPUs (AMD EPYC, Intel Xeon).", "r²SCAN relaxation of the stack in our DFT code, 10 runs (373 atoms): 137 to 242 s each on 16 vCPUs (AMD EPYC, Intel Xeon)."]}